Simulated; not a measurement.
{"formula": "Ca2(O2)F2", "space_group": "C2/m", "property": "refractive index and optical absorption", "method": {"name": "r²SCAN by independent particles, moved to HSE06's gap, without excitons, local fields, phonons or spin–orbit coupling", "program": "dft", "known_error": "In our tests on 54 crystals with direct gaps over 1.2 eV, it missed the refractive index measured below the gap by 3% on average, while Abbe numbers were about a quarter too high, and absorption near the edge was often only half the measured."}, "notes": ["Local fields, which are strong in a molecule or a molecular ion, would lower the index most along its bonds, and can halve the birefringence.", "Coordinates of k are in the reciprocal axes of the conventional cell.", "The remaining notes are on the crystal's structure and ground state.", "The gap in r²SCAN is typically 20 to 30% too narrow, by our tests."], "caution": "Some of these results are doubtful; see the notes after them.", "structure": {"cell": {"a": 5.994, "b": 4.197, "c": 6.156, "beta": 93.66}, "sites": [["Ca", "4i", 0.1999, 0, 0.759], ["O", "4g", 0, 0.3235, 0], ["F", "4i", 0.189, 0, 0.3758]], "relaxed_in": "r²SCAN", "starting_structure": "a calculated one from the Open Quantum Materials Database"}, "values": {"refractive_index_at_long_wavelengths": 1.59, "electronic_permittivity": 2.52, "refractive_index_at_589_nm": 1.6, "refractive_index_at_589_nm_by_polarisation": {"at 40° from c": 1.55, "at 44° from a": 1.58, "along b": 1.67}, "birefringence_at_long_wavelengths": 0.115, "birefringence_at_589_nm": 0.12, "abbe_number": 74, "onset_of_direct_absorption_at_1_per_μm_eV": 7.46, "onset_above_band_gap_eV": 2.55, "onset_of_direct_absorption_at_10_per_μm_eV": 8.78, "direct_absorption_at_589_nm_per_μm": 0, "efficiency_of_an_ideal_solar_cell_0.5_μm_thick_by_direct_absorption_percent": 0.0}, "ground_state": {"method": "r²SCAN", "program": "dft", "energy_above_hull_meV_per_atom": 27, "magnetic_order": "none"}, "notes_on_the_results": {"notes": ["Every transition is moved up by 1.66 eV, which makes the least direct gap 5.59 eV, as in HSE06. The band gap in HSE06 is 4.92 eV, and without phonons nothing is absorbed between the two.", "The transition across r²SCAN's least direct gap, at a point near k = (0, 0.54, 0), is weak: its Kane energy 2|p|²/m is 0.02 eV, as a mean over polarisations. No transition at that point up to 3.0 eV higher has a mean Kane energy of 1 eV.", "Direct absorption that is under 1 per μm, but can still matter in a thick piece, begins at the least direct gap of 5.59 eV.", "Some polarisation reaches 1 per μm at 5.70 eV, but from 6.28 to 6.77 eV none does, and only at 7.56 eV do they all. The first polarisation lies at 33° from c and the last perpendicular to the ab plane, 37° apart. In between, the strongest absorption falls back to 0.89 per μm, at 6.01 eV.", "Up to 13 eV, the mean ε₂, smoothed by 0.1 eV, has peaks of 0.33 at 8.0 eV and 4.0 at 10.3 eV.", "A weaker band lies below the main absorption, and the onset at 1 per μm may be either's.", "The onsets share the error of HSE06's gap. In our tests on crystals other than halides to which it gave 4 to 6 eV, HSE06 missed 14 measured band gaps by 0.4 eV on average, nearly always too narrow, and 28 edges of absorption by as much, either way.", "The remaining notes are on the crystal's structure and ground state.", "Another structure of this formula, one from OQMD in space group C2/m too but with its atoms arranged differently, lies 22 meV per atom below the crystal."]}, "run_times": {"this_property": ["HSE06 single point with band energies (6 atoms, 75 k-points, bands at 7 k-points): 5 s on 16 vCPUs (AMD EPYC).", "r²SCAN single point with independent-particle optics (6 atoms, 240 k-points, 120-point k-mesh for the optics, 51 bands, k·p interpolation between the k-points): 22 s on 4 vCPUs (AMD EPYC).", "r²SCAN single point with independent-particle optics (6 atoms, 240 k-points, 1 k-point for the optics, 21 empty bands): 8 s on 4 vCPUs (AMD EPYC).", "Together these used 3.3 vCPU-minutes."]}}